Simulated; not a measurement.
{"formula": "LuN", "space_group": "Fm-3m", "property": "Seebeck coefficient against doping and temperature", "of": {"carriers": "electrons"}, "method": {"name": "Boltzmann equation at a constant relaxation time, on HSE06's bands with spin–orbit coupling", "program": "The DFT code and BoltzTraP2 26.3.1", "known_error": "In our tests on 16 doped crystals with gaps under 1 eV in r²SCAN, it missed 66 measured coefficients by 20 μV/K in the median, and nine in ten by under 70. Our tests had bands that were fitted to HSE06's levels at fewer k-points."}, "notes": ["Each mass is that of one parabolic band with as many electrons and the same conductivity or Seebeck coefficient. Those are of the electrons alone, and count the undoped crystal's own among them.", "While one sign of carrier conducts, the coefficient depends on how the relaxation time changes with energy, and not on its length. The second set of values has scattering in proportion to the density of states, which in doped crystals missed measurements by more, nearly always falling short, and sometimes had the wrong sign.", "The highest power factor is sought among the dopings of 10¹⁷ to 10²¹ per cm³ that give the coefficient the carriers' own sign, and leave the Fermi level within 0.5 eV of the gap.", "Doping only moves the Fermi level in the static crystal's bands, which is crude at 10²¹ per cm³. Phonon drag and polarons are left out, and whether the crystal can be so doped or so heated isn't calculated."], "caution": "Some of these results are doubtful; see the notes after them.", "structure": {"cell": {"a": 4.737}, "sites": [["Lu", "4a", 0, 0, 0], ["N", "4b", 0.5, 0.5, 0.5]], "relaxed_in": "r²SCAN", "starting_structure": "a measured one from the Crystallography Open Database"}, "values": {"net_doping_per_cm3": [1e+18, 1e+19, 1e+20, 1e+21], "seebeck_coefficient_microvolt_per_K": {"300 K": [-422, -230, -78, null], "600 K": [-512, -317, -139, null], "900 K": [-467, -368, -184, null]}, "seebeck_coefficient_with_scattering_by_density_of_states_microvolt_per_K": {"300 K": [-375, -186, -50, null], "600 K": [-463, -268, -98, null], "900 K": [-455, -318, -137, null]}, "conductivity_over_relaxation_time_1e18_per_ohm_m_s": {"300 K": [0.14, 1.4, 13, null], "600 K": [0.13, 1.3, 12, null], "900 K": [0.16, 1.2, 12, null]}, "undoped_seebeck_coefficient_microvolt_per_K": {"600 K": -321, "900 K": -228}, "undoped_seebeck_coefficient_with_scattering_by_density_of_states_microvolt_per_K": {"600 K": -445, "900 K": -341}, "undoped_conductivity_over_relaxation_time_1e18_per_ohm_m_s": {"600 K": 0.0035, "900 K": 0.084}, "undoped_carriers_of_each_sign_per_cm3": {"600 K": 1.8e+16, "900 K": 4.7e+17}, "fermi_level_above_the_conduction_band_bottom_eV": {"300 K": [-0.06, 0.01, 0.13, null], "600 K": [-0.18, -0.06, 0.11, null], "900 K": [-0.31, -0.14, 0.08, null]}, "conductivity_mass_in_electron_masses": {"300 K": [0.2, 0.21, 0.22, null], "600 K": [0.22, 0.22, 0.23, null], "900 K": [0.23, 0.23, 0.24, null]}, "seebeck_mass_in_electron_masses": {"300 K": [0.57, 0.57, 0.58, null], "600 K": [0.58, 0.58, 0.59, null], "900 K": [0.59, 0.59, 0.6, null]}, "highest_power_factor_over_relaxation_time_1e10_W_per_m_K2_s": {"300 K": 8.8, "600 K": 24, "900 K": 43}, "doping_at_that_power_factor_per_cm3": {"300 K": 4e+19, "600 K": 1e+20, "900 K": 2e+20}, "seebeck_coefficient_at_that_power_factor_microvolt_per_K": {"300 K": -132, "600 K": -136, "900 K": -138}, "gap_of_these_bands_eV": 0.79}, "ground_state": {"method": "r²SCAN", "program": "dft", "energy_above_hull_meV_per_atom": 0, "magnetic_order": "none"}, "notes_on_the_results": {"notes": ["HSE06's levels were calculated at every k-point. A rough fit to them, from r²SCAN's bands, served only to choose the first of those k-points.", "The bands have a gap of 0.79 eV, against a gap of 0.16 eV in r²SCAN with spin–orbit coupling.", "Within 0.3 eV of their bottom, the conduction bands have minima at X (3 valleys). Valleys with a barrier of under 15 meV between them count as one. Where two bands cross, the interpolation can make the crossing look like a valley.", "The sums count the calculated bands' states within 1.2 eV of the band edges, with BoltzTraP2's limit on the Fermi function's argument (fd._FD_XMAX) set to 60. For the second set, our script finds the mean squared velocity at each energy in bins of 0.005 meV, on up to eight randomly shifted k-meshes.", "BoltzTraP2 interpolated the bands from 165 k-points that symmetry leaves distinct, and misses further points near the edges by about 1 meV. As a check, the sums were repeated with those further points in the interpolation, with other random shifts. That changes the given tables of Seebeck coefficients and conductivities by 1% or less, with a coefficient's size taken as at least 86 μV/K and at most 500.", "The undoped crystal's own electrons and holes change the coefficient by 10 μV/K or more up to 10¹⁸ per cm³ at 900 K, and the second set's often at heavier doping and lower temperature too. Those values hang on the gap, and on giving electrons and holes the same relaxation time.", "The undoped values hang on the gap, and the coefficient above all on the assumption that electrons and holes have the same relaxation time. At 600 K they hold only for a perfect crystal, since a real one's defects can outnumber so few carriers. At 300 K so few carriers cross the gap that they aren't given.", "A null Seebeck coefficient at one doping is where the Fermi level would lie over 0.5 eV beyond the gap, which wasn't calculated.", "The remaining notes are on the crystal's structure and ground state.", "In r²SCAN, a gap as narrow as this crystal's is often half the real one, or less."]}, "run_times": {"this_property": ["r²SCAN+SOC single point with band energies, 6 runs (2 atoms, 9×9×9 k-mesh): from 4 s (bands at 4 k-points) to 9 s (bands at 79 k-points) on 4 vCPUs (AMD EPYC), summing to 37 s.", "Gaussian-process model of a hybrid's correction to the bands, 5 runs: 1 to 2 s each on 4 vCPUs (AMD EPYC), summing to 6 s.", "HSE06+SOC single point with band energies, 4 runs (2 atoms, 6×6×6 k-mesh, light settings): from 10 s to 14 s (both of those: bands at 20 k-points) on 16 vCPUs (AMD EPYC), summing to 48 s.", "HSE06+SOC single point with band energies (2 atoms, 6×6×6 k-mesh, bands at 217 k-points, light settings): 2.9 min on 4 vCPUs (Intel Xeon).", "BoltzTraP2, band interpolation and Boltzmann transport, 2 runs (2 atoms, 4 bands): 41 s (165 irreducible k-points) and 42 s (205 irreducible k-points) on 4 vCPUs (Intel Xeon).", "BoltzTraP2, band interpolation and search for valleys (2 atoms, 4 bands, 165 irreducible k-points): 50 s on 4 vCPUs (Intel Xeon).", "Together these used 36 vCPU-minutes."]}}